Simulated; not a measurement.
{"formula": "Mg4TiPt5", "space_group": "P4/mmm", "property": "optical response and colour of a metal", "method": {"name": "r²SCAN", "program": "dft", "known_error": "In our tests on 21 metals, its reflectance near 633 nm missed the measured one by 4 percentage points in the median, but by 19 to 28 in copper, TiN and AuAl₂, and in an earlier test by 38 in VN."}, "notes": ["The spectrum is that of independent particles, without local fields or spin–orbit coupling. The free electrons' damping isn't calculated, but taken as 0.1 eV. The transitions between bands are smeared by 0.1 eV, and their lifetimes, which would smooth peaks and dips, are left out.", "A reflectance is a flat surface's at normal incidence, and the colour is that of its mirror reflection in daylight. They and ε are means over polarisations. The film is free-standing and has that mean ε, and the sunlight is AM1.5G. The sphere is far smaller than the wavelength, and a value for a range is a mean over photon energy.", "These are the figures of the magnetic order that is given, and can change much with that order. The plasma energy and colour can be far off if the moments are false.", "The lowest plasmon is taken as the first energy at which ε₁ rises through zero with an ε₂ under 2, or under 5 if that zero is sharp. The strongest peak of energy loss can lie far higher. Over 8 eV ε₁ often grazes zero, so the plasmon can be many eV wide, and another zero could have counted. Its energy hasn't been tested against measurement.", "The remaining notes are on the crystal's structure and ground state.", "r²SCAN can give a metal moments that are too large, or that the real one lacks, and can choose the wrong order."], "caution": "The crystal's structure or ground state is in some doubt; see the notes after the results.", "values": {"unscreened_plasma_energy_of_free_electrons_eV": 5.36, "least_unscreened_plasma_energy_over_polarisations_eV": 5.01, "polarisation_of_plasmon_and_onset": "along c", "lowest_plasmon_eV": 16.22, "interband_onset_eV": null, "reflectance_percent": {"450 nm": 54, "550 nm": 61, "633 nm": 65, "650 nm": 66}, "permittivity_at_633_nm": {"ε1": -9.4, "ε2": 17}, "interband_ε2": {"0.5 eV": 67, "0.75 eV": 60, "1 eV": 46, "1.25 eV": 31, "1.5 eV": 23, "2 eV": 16, "3 eV": 12, "5 eV": 7.2}, "plasmonic_quality_−ε1/ε2_at_633_nm": 0.56, "colour_CIELAB": {"L*": 83, "a*": 0, "b*": 6, "C*": 6}, "sunlight_absorbed_by_an_opaque_piece_percent": 32, "daylight_through_a_10_nm_film_percent": 27, "width_of_hyperbolic_range_eV": 0.0, "absorption_of_a_small_sphere_in_water_um2_per_um3": {"400 to 700 nm": 19, "700 to 1350 nm": 3.8}, "mean_interband_ε2_from_800_to_2500_nm": 44}, "structure": {"cell": {"a": 2.947, "c": 17.837}, "sites": [["Mg", "2g", 0, 0, 0.2035], ["Mg", "2g", 0, 0, 0.401], ["Ti", "1a", 0, 0, 0], ["Pt", "1d", 0.5, 0.5, 0.5], ["Pt", "2h", 0.5, 0.5, 0.0984], ["Pt", "2h", 0.5, 0.5, 0.3016]], "relaxed_in": "r²SCAN", "starting_structure": "a calculated one from the Alexandria database"}, "ground_state": {"method": "r²SCAN", "program": "dft", "energy_above_hull_meV_per_atom": 9, "magnetic_order": "ferromagnetic", "kind_of_order_is_decided_in_this_method": false}, "notes_on_the_results": {"notes": ["The free electrons' plasma energy is 5.36 eV (5.0 across c and 6.0 along c). The plasmon is given for light polarised along c, where the crystal conducts best. That polarisation's ε₁ first rises through zero at 3.83 eV, but with an ε₂ of 6.0 that is too damped to count as a plasmon. The lowest zero that is sharp, or has little loss, is the plasmon at 16.22 eV.", "For light polarised along c, the ε₂ of the transitions between bands is already over 1 at 0.3 eV, the lowest energy that is looked at, so no onset is given. A clear window, in which it stays under 1 just above the plasmon, is looked for only where the plasmon lies under 5 eV.", "At 633 nm, by axis, ε is −6.8 + 19i across c and −15 + 12i along c. Depending on the polarisation, it reflects 61% across c and 75% along c, a contrast of 14 points.", "The absorption of a small sphere of it in water has no strong, clear peak between 0.5 and 5 eV, but rises to 72 μm² per μm³ by 5 eV. The sphere's plasmon needs ε₁ near −3.5 and a small ε₂.", "From 3.84 eV to 4.89 eV, ε₁ is negative for one polarisation and positive for another. But to count as hyperbolic it has to be larger in size than ε₂ in both, and no such range is 0.05 eV wide. Within that stretch it comes nearest at 4.48 eV, where ε is −2.3 + 7.5i across c and 1.6 + 7.5i along c.", "The remaining notes are on the crystal's structure and ground state.", "The magnetic order is undecided, since the lowest states are too close to rank with confidence."]}, "run_times": {"this_property": ["r²SCAN single point with independent-particle optics (10 atoms, 576 k-points, 288-point k-mesh for the optics, 152 bands, k·p interpolation between the k-points, spin-polarised): 4.6 min on 4 vCPUs (AMD EPYC)."]}}